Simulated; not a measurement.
{"formula": "FrBeF3", "space_group": "Pnma", "property": "refractive index and optical absorption", "method": {"name": "r²SCAN with spin–orbit coupling, by independent particles, with the shift that would give HSE06's gap without the coupling, and without excitons, local fields or phonons", "program": "dft", "known_error": "In our tests it missed 15 measured gaps of compounds of Tl, Pb or Bi by 0.4 eV on average, mostly too low, and eight refractive indices were 4% too high."}, "notes": ["Each transition is smeared by 0.1 eV, which limits how well an onset is placed.", "The onsets rest on HSE06's gap, which is too narrow in such halides, and leave out excitons, which lower a real edge and so take back part of that error. In our tests on five, that gap lay from 1.5 eV under the measured edge of absorption to 0.3 above it.", "The remaining notes are on the crystal's structure and ground state.", "Nearly all the compounds of Fr from which the hull is built are copies of like elements' compounds, so a missing competing phase is likelier than usual.", "The gap of a halide in r²SCAN is typically 25 to 35% too narrow, by our tests.", "With spin–orbit coupling a gap in r²SCAN is usually too narrow, so it needn't be nearer the real one than the gap without."], "structure": {"cell": {"a": 4.893, "b": 6.187, "c": 12.737}, "sites": [["Fr", "4c", 0.2352, 0.25, 0.1062], ["Be", "4c", 0.3125, 0.25, 0.8196], ["F", "4c", 0.1274, 0.25, 0.7169], ["F", "8d", 0.2379, 0.5441, 0.3811]], "relaxed_in": "r²SCAN", "starting_structure": "a guess, made by putting other elements into another crystal's structure, with its cell estimated from like compounds, by learned potentials and a fit to DFT's volumes"}, "values": {"refractive_index_at_long_wavelengths": 1.46, "electronic_permittivity": 2.12, "refractive_index_at_589_nm": 1.46, "refractive_index_at_589_nm_by_polarisation": {"along a": 1.46, "along b": 1.46, "along c": 1.47}, "birefringence_at_long_wavelengths": 0.013, "birefringence_at_589_nm": 0.013, "abbe_number": 87, "onset_of_direct_absorption_at_1_per_μm_eV": 8.28, "onset_above_band_gap_eV": 0.18, "onset_of_direct_absorption_at_10_per_μm_eV": 9.09, "direct_absorption_at_589_nm_per_μm": 0, "efficiency_of_an_ideal_solar_cell_0.5_μm_thick_by_direct_absorption_percent": 0.0}, "ground_state": {"method": "r²SCAN", "program": "dft", "energy_above_hull_meV_per_atom": 2, "magnetic_order": "none"}, "notes_on_the_results": {"notes": ["Every transition is moved up by 1.16 eV, which without the coupling would make the least direct gap 8.30 eV, as in HSE06. The coupling narrows r²SCAN's least direct gap by 0.21 eV, to 6.93 eV, which the shift makes 8.10 eV. It narrows r²SCAN's band gap by 0.13 eV, and the same change turns the 8.23 eV in HSE06 into 8.10 eV.", "Some polarisation reaches 1 per μm at 8.24 eV, and at 8.42 eV all of them do, a spread of 0.18 eV. By axis, it is first reached at 8.24 eV along a, 8.24 eV along b and 8.42 eV along c.", "Up to 15 eV, the mean ε₂, smoothed by 0.1 eV, has a peak of 2.6 at 13.3 eV.", "Without the coupling, by the same functional and shift, absorption would reach 1 per μm at 8.48 eV, which is 0.25 eV above its band gap of 8.23 eV; the spread between polarisations would be 0.41 eV; the index at 589 nm would be 1.46; the Abbe number would be 92.7; a film's efficiency would be 0.0%.", "HSE06's own gap with the coupling is 7.96 eV, where this spectrum takes 8.10."]}, "run_times": {"this_property": ["r²SCAN single point (20 atoms, 24 k-points): 6 s on 4 vCPUs (AMD EPYC).", "HSE06 single point with band energies (20 atoms, 18 k-points, bands at 7 k-points): 9 s on 32 vCPUs (AMD EPYC).", "r²SCAN+SOC single point with band energies (20 atoms, 24 k-points, with a search for the band edges over many further k-points): 9.3 min on 16 vCPUs (Intel Xeon).", "r²SCAN+SOC single point with independent-particle optics (20 atoms, 64 k-points, 1,728-point k-mesh for the optics, 174 empty bands): 54 min on 32 vCPUs (AMD EPYC).", "r²SCAN single point with independent-particle optics (20 atoms, 64 k-points, 1,728-point k-mesh for the optics, 87 empty bands): 5.1 min on 16 vCPUs (Intel Xeon).", "r²SCAN single point with independent-particle optics (20 atoms, 48 k-points, 87 empty bands, k·p interpolation between the k-points): 4.5 min on 4 vCPUs (AMD EPYC).", "Together these used 33 vCPU-hours."]}}